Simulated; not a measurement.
{"material": "amorphous Si₅₇Ba₃₃Al₁₀ oxynitride with 16% N", "nominal_atomic_percent": {"Al": 4.0, "Ba": 13.2, "N": 9.6, "O": 50.4, "Si": 22.8}, "how_its_cells_were_made": "The learned potential PET-MAD-S 1.6 cooled 6 melts of about 102 atoms (starting temperature 3800 to 4300 K) at 84 to 94 K/ps, with its pressure corrected to DFT's, to 45% of their starting temperature, and then to 300 K in a few ps. VASP, in r²SCAN+rVV10 without spin, then relaxed each glass's atoms and volume at 0 K. Springs kept the hot anions from pairing. So fast a quench leaves more disorder than a real glass has, and the composition may really crystallise or unmix.", "cells": 6, "density": {"method": "The volume that VASP's r²SCAN+rVV10 gave after the learned potential's quench.", "known_error": "It was 4% from the measured density (root mean square) in 45 oxide glasses and dense films.", "g_per_cm3": 3.74}, "thermal_conductivity": {"method": "Calculated by the harmonic theory of Allen and Feldman, in r²SCAN+rVV10 without spin, by our plane-wave PAW DFT code. That relaxed each cell's atoms again at its volume, to 0.003 eV/Å, and found its force constants by perturbation theory, at 500 eV and Γ. They were interpolated to 4×4×4 wavevectors, with the long-ranged forces of the Born charges. A mode's diffusivity sums its couplings to the others by the heat flux, and we gave that sum's delta function a Gaussian's standard deviation of 1.2 to 1.3 meV, which is four spacings of the lower half of the modes. The modes have Bose–Einstein statistics, and the structure is frozen at every temperature. Anharmonicity, the long free paths of sound waves, any electrons' heat and a film's interfaces are left out.", "known_error": "It usually reads low, and it failed its check on films. For about 55 bulk oxide glasses at room temperature, it gave a median 0.8 of the measured value, and 0.65 to 1.1 for eight in ten. About a quarter of those were measured as diffusivities, which we multiplied by our own heat capacities. For 19 oxide and nitride films the median was 0.8 too, but that range was 0.5 to 1.6, and it predicted the changes between one laboratory's films no better than assuming none. In–Zn and In–Ga–Zn oxides read 0.45 to 0.75, and no oxide of Hf or Zr could be checked. Other temperatures are nearly unchecked, and the cold values can be much lower still, as Si₃N₄'s was at 100 K.", "numerical_tests": "In tests on three to fourteen oxide cells each, other k-points, a higher cutoff or HSE06 moved the value at 300 K by under 2%. Twice the atoms moved Al₂O₃'s by 2%, and SiO₂'s by −1 ± 8%. VASP's force constants, with our own sum, agreed within 3% in two cells.", "cautions": ["Some of these results are doubtful; see the notes after them."], "at_300_k_w_per_m_k": 0.565, "its_standard_error_over_the_cells": 0.02, "by_cell_at_300_k_w_per_m_k": {"1": 0.512, "2": 0.592, "3": 0.545, "4": 0.615, "5": 0.604, "6": 0.522}, "thermal_diffusivity_at_300_k_mm2_per_s": 0.318, "by_temperature_w_per_m_k": {"100 K": 0.309, "150 K": 0.408, "200 K": 0.477, "250 K": 0.527, "300 K": 0.565, "400 K": 0.616, "500 K": 0.648, "600 K": 0.668}, "notes_on_the_results": {"cautions": ["In cell 1, some interpolated modes away from Γ are imaginary, and are left out."]}}, "minimum_thermal_conductivity": {"method": "Cahill and Pohl's formula, for comparison, with the speeds of sound from Voigt's averages of VASP's r²SCAN+rVV10 elastic constants. For those a learned potential proposed how the ions follow a strain.", "known_error": "For about 75 oxides and nitrides, the value at 300 K was a median 1.0 times the measured one, and 0.7 to 1.6 for eight in ten. Such cells' Young's moduli average about a fifth under the measured ones, so the speeds are probably a tenth low.", "longitudinal_and_transverse_speeds_km_per_s": [4.7, 2.63], "at_300_k_w_per_m_k": 0.82, "at_high_temperature_w_per_m_k": 0.89}, "thermodynamics": {"method": "Our harmonic sums over the same r²SCAN+rVV10 modes of our DFT code, at constant volume.", "known_error": "They weren't checked against measurements. They leave out anharmonicity, expansion, the glass transition and the configurational entropy.", "heat_capacity_j_per_g_k": {"100 K": 0.207, "150 K": 0.296, "200 K": 0.367, "250 K": 0.426, "300 K": 0.474, "400 K": 0.545, "500 K": 0.592, "600 K": 0.622}, "vibrational_entropy_at_300_k_j_per_k_and_mole_of_atoms": 18.6, "zero_point_energy_mev_per_atom": 87.2}, "vibrations": {"method": "Our sums over the same harmonic r²SCAN+rVV10 modes and Allen–Feldman diffusivities of our DFT code, with the cells pooled. A participation ratio is 1 where all atoms share a mode's energy equally.", "known_error": "They weren't checked against measurements. In four cells of various glasses, VASP's wavenumbers agreed within about 5 cm⁻¹ (root mean square). So small a cell describes the lowest band poorly, and overstates a localised mode's participation ratio.", "columns": ["per cent of the modes", "their mean diffusivity in mm²/s", "per cent of the conductivity at 300 K", "their mean participation ratio at Γ", "per cent of the infrared intensity at Γ, by the Born charges of every cell"], "by_wavenumber_per_cm": {"0 to 100": [12.1, 0.469, 26.6, 0.15, 1.2], "100 to 200": [14.9, 0.381, 25.8, 0.37, 4.4], "200 to 300": [11.9, 0.323, 16.3, 0.4, 2.9], "300 to 400": [11.7, 0.301, 13.2, 0.4, 4.1], "400 to 500": [11.3, 0.25, 9.2, 0.4, 9.6], "500 to 600": [5.5, 0.167, 2.5, 0.3, 3.8], "600 to 700": [5.8, 0.168, 2.2, 0.26, 5.5], "700 to 800": [5.7, 0.13, 1.3, 0.2, 8.6], "800 to 900": [4.5, 0.085, 0.5, 0.1, 13.2], "900 to 1000": [7.6, 0.143, 1.1, 0.15, 24.1], "1000 to 1100": [6.5, 0.189, 1.0, 0.14, 16.9], "1100 to 1200": [2.2, 0.137, 0.2, 0.06, 4.9], "1200 to 1300": [0.3, 0.034, 0.0, 0.02, 0.9]}}, "dielectric_response": {"method": "Perturbation theory in r²SCAN+rVV10 by our DFT code, on a shifted 2×2×2 mesh, with the ions' part from the harmonic modes at Γ. One soft mode can dominate that part in a cell, so these are medians over every cell.", "known_error": "These weren't themselves checked against measurements. In 356 oxide cells both constants were a median 2% above those of a method in VASP, whose static constant erred by about 25% against measured oxides. That one was 1.6 to 1.8 times too high for five of nine films with much La or Zr, and only 0.4 to 0.6 of the four highest measured constants, those of Nb₂O₅, SrTa₂O₆, LaLuO₃ and a bismuth borate.", "electronic_dielectric_constant": 2.83, "static_dielectric_constant": 8.94, "mean_born_charges_e": {"Al": 2.58, "Ba": 2.63, "N": -2.17, "O": -1.85, "Si": 3.05}}, "run_times": ["r²SCAN+rVV10 relaxation, perturbation theory with a field and Allen–Feldman sums in our DFT code, 6 runs (100 to 105 atoms): 437 to 654 s each on 16 vCPUs (AMD EPYC)."]}